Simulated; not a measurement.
{"formula": "Y2MoO6", "space_group": "C2/c", "property": "a calculation that gave no result", "of": {"calculation": "a search for hops in a learned potential", "settings": {"ion": "Y", "by": "interstitial"}}, "method": {"name": "a search for hops in a learned potential, for the crystal as relaxed in r²SCAN", "program": "UPET 0.3.1, and the DFT code"}, "notes": ["The remaining notes are on the crystal's structure and ground state.", "The gap in r²SCAN is typically 20 to 30% too narrow, by our tests."], "structure": {"cell": {"a": 16.382, "b": 11.033, "c": 5.353, "beta": 108.42}, "sites": [["Y", "4e", 0, 0.1076, 0.25], ["Y", "4e", 0, 0.6359, 0.25], ["Y", "8f", 0.1679, 0.1162, 0.8788], ["Mo", "8f", 0.1544, 0.3594, 0.4398], ["O", "8f", 0.0722, 0.2356, 0.5835], ["O", "8f", 0.08, 0.4683, 0.4872], ["O", "8f", 0.0917, 0.0187, 0.0784], ["O", "8f", 0.1061, 0.2799, 0.1339], ["O", "8f", 0.2279, 0.2963, 0.7411], ["O", "8f", 0.2354, 0.448, 0.3642]], "relaxed_in": "r²SCAN", "starting_structure": "a measured one from the Crystallography Open Database"}, "ground_state": {"method": "r²SCAN", "program": "dft", "energy_above_hull_meV_per_atom": 0, "magnetic_order": "none"}, "notes_on_the_results": {"notes": ["No barrier is given for interstitial Y, since the search in the learned potential failed to reach the saddle of a hop that may decide the barrier, and a second search, in PET-OMat, gave no sound path either. So DFT had no sound path to calculate. The search ran in the learned potential PET-MAD, in a supercell of 72 atoms that repeats every 9.9 Å, with the crystal's lattice held. The interstitial and its saddles were then relaxed again in a cell of 288 atoms (15.4 Å), whose energies are given. The potential has no notion of charge. The interstitial can rest in several forms. Form A is at (0.34, 0.67, 0.09), with 7 O at 2.17 to 2.50 Å, 2 Mo at 2.82 to 3.10 Å and 4 Y at 2.90 to 3.21 Å. Form B, which is 0.40 eV higher, is at (0.16, 0.61, 0.44), with 7 O at 2.22 to 2.40 Å, 1 more O at 2.77 Å, 3 Mo at 2.90 to 3.03 Å and 3 Y at 2.94 to 3.26 Å. Form C, which is 0.21 eV higher, is at (0.00, 0.12, 0.75), with 6 O at 2.13 to 2.36 Å, 2 more O at 2.85 Å and 6 Y at 2.88 to 3.07 Å. Energies are counted from the interstitial's lowest form. The interstitial's lowest hops are one from form A to form C, in which 2 atoms move, but not in step, by 2.62 and 2.55 Å, with its saddle at 0.92 eV (3.33 in the smaller cell); one from form B to form B, in which 2 atoms move together, by 2.56 and 2.56 Å, at 1.58 eV; one from form A to form C, in which 2 atoms move together, by 2.56 and 2.49 Å, at 2.39 eV; one from form A to form C, in which 2 atoms move together, by 3.13 and 2.62 Å, at 2.40 eV; one from form A to form A, in which 2 atoms move together, by 2.92 and 2.55 Å, at 2.66 eV (3.37 in the smaller cell). Of 44 candidate hops, 22 were followed to a saddle, and 4 of those proved to be several hops in a row. The search dropped 2 of the 44 beforehand, for lying over about 5 eV halfway or for sliding to another resting place. As the potential relaxes them, without DFT, the hops that it followed to a saddle cross the crystal along c at 2.39 eV, which is at best an upper limit. That figure doesn't count as a value. Halfway along, and roughly relaxed by the potential in the smaller cell, 2 hops whose saddles weren't reached lie at 0.51 eV and 0.78 eV. The search broke down there, so that is no result. Their bands had their highest images at 3.95 eV and 4.35 eV when given up, which is no result either. The search was then repeated with PET-OMat as the potential. As the potential relaxes them, without DFT, the hops that it followed to a saddle cross the crystal along [101] at 1.64 eV, which is at best an upper limit. That figure doesn't count as a value. Halfway along, and roughly relaxed by the potential in the smaller cell, 3 hops whose saddles weren't reached lie at 0.40 eV, 0.42 eV and 0.49 eV (though its saddle is probably over 0.53). The search broke down there, so that is no result. Their bands had their highest images at 2.56 eV, 3.94 eV and 2.99 eV when given up, which is no result either. Every barrier, place, length and energy here, but the perfect crystal's, comes from structures that the learned potential relaxed and DFT didn't. Fixed settings of the search for hops, unless a run says otherwise: BFGS relaxes the defect's forms to 0.015 eV/Å or for 150 steps, whichever comes first. Each hop is first relaxed halfway along, in up to 5 of the roomiest ways past the atoms in between. Only hops that may bear on a barrier, and a few more, get a band, by one of those ways. Another way gets one only if its middle lies below that band's top, so a lower way can be missed. A band starts with 5 to 9 images between its ends, and has springs of 1 eV/Å² and the improved tangent. FIRE moves it to 0.3 eV/Å or for 25 steps, and then, with its top image climbing and looser limits for the others, to 0.04 eV/Å or for 80 steps. A band that passes a resting place is split there. A top image that hasn't settled is then moved on its own, by BFGS. A hop is given up if its ends relax to other places, if over 0.12 eV/Å is left on its top image, or if an atom jumps over 2.2 Å between images. In a larger cell BFGS relaxes each form and saddle to 0.01 eV/Å or for 110 steps, with a saddle kept from moving along its unstable mode, or along its band if none is found. It counts as lost there if its fastest atom's distance to one of its 4 nearest neighbours changes by over 0.3 Å. Any band still running 120 minutes into the search is stopped, and so is any relaxation at 180 minutes. Fixed settings of the denser bands in PET-MAD: up to 12 hops that still have no saddle, and may decide the easiest path or the barrier that was asked for, get such bands from two starts, and keep the lower. Those have 7 to 35 images between their ends, whatever number the run has set, and springs of 5 eV/Å². FIRE moves them whole for up to 250 steps, and only then do their top images climb, by BFGS. They are given up 220 minutes into the search, and in this potential the search's other two limits on time are 180 minutes longer than usual. Within one search, any second potential only recalculates the energies, with no atom moved, and its figures aren't given here."]}, "run_times": {"this_calculation": ["The learned potential PET-MAD, relaxations and nudged elastic bands for an interstitial's hops, then single points of the smaller cell in PET-OMat (73 atoms, at least 22 paths, minima and saddles relaxed again with 289 atoms): 4.7 h on 16 vCPUs (AMD EPYC).", "The learned potential PET-OMat, relaxations and nudged elastic bands for an interstitial's hops, then single points of the smaller cell in PET-MAD (73 atoms, at least 21 paths, minima and saddles relaxed again with 289 atoms): 4.7 h on 16 vCPUs (AMD EPYC).", "Together these used 150 vCPU-hours."]}}